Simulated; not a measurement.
{"subject": "Diffusion of one Re adatom on Si(111), with one Cl on each top Si atom", "series": ["Adatoms on Si(111), with one Cl on each top Si atom, in which the adatom changes"], "substrate": "The cell has Cl₉H₉Si₅₄ and one adatom, in 11.53 × 11.53 Å at 120°, and is 26.1 Å high. The slab was cut from the bulk crystal, with 3 bilayers and an H-capped back. The lowest bilayer and its H are held. Its lattice constants are r²SCAN+rVV10's. The clean slab was relaxed in each semilocal method, also from one random shake, which found nothing lower by over 0.02 eV.", "method": {"r²SCAN+rVV10": "Plane-wave PAW in the DFT code, with a cutoff of 510 eV (the middle of a smooth one), 2 × 2 k-points centred on Γ, Gaussian smearing of 0.01 eV extrapolated to zero, and a dipole correction. Spin is collinear, with a free moment. Each site and saddle is converged to 0.03 eV/Å on DFT's own forces, and each saddle's DFT curvature along its path is negative or nearly zero, unless a doubt says otherwise. Forces had an SCF tolerance of 1e-6 eV an atom, which is looser than the default. Each energy had the default, and the program's search for lower electronic states.", "rev-vdW-DF2": "Converged in the same way in the same cell, with a cutoff of 510 eV. Its points began at r²SCAN+rVV10's, and it had no search of its own for other sites or paths.", "PBEsol": "Converged in the same way in the same cell, with a cutoff of 510 eV. r²SCAN+rVV10's points didn't give its barriers, so it had a search of its own, from those paths.", "HSE06+D3(BJ)": "Single points on r²SCAN+rVV10's structures, at 510 eV, with the search for lower electronic states. D3 has its published weights, under which its coefficients can jump along a path, so the barriers are HSE06's without it. Only each route's highest saddle was repeated.", "search": "The learned potential PET-MAD-S v1.6.0 and then PET-OMat-S v1.0.0, corrected to this case's 34 r²SCAN+rVV10 points, proposed the structures. From 8 unlike places it found 3 sites and traced 5 paths between sites. Exchange with the surface's atoms isn't covered. Every energy here is DFT's, but which sites a saddle joins, and the stability of each point in other directions, rest on that corrected potential. Two uncorrected potentials also relaxed starts on and between the surface's caps, and gave no new low site. One more round let routes stop at minima beneath the surface that lie above the lowest site, and gave no clearly lower route on the corrected potential.", "left_out": "The energies have no zero-point or thermal part, and no spin–orbit coupling. The cell is neutral, and the surface has no defects but those named."}, "known_errors": ["Against 87 measured barriers on flat faces, mostly of metals, r²SCAN+rVV10's median error is 26% (0.08 eV), more often too high than too low, which misses our mark of 20%. Between cases that share an adatom or a substrate and differ by over 0.1 eV, it has the right order in 169 of 186 pairs, with a mean error of 47% of the mean difference. The measurements have errors too, and those of different laboratories sometimes differ severalfold. Only 9 of them aren't on metals (Ge(001), Si(001), TiO2(110), graphene), and there the median error is 31% (0.09 eV), or 26% in PBEsol.", "Against 26 measured adsorption energies of metal atoms, nearly all on metals, r²SCAN+rVV10's median error is 26% (0.53 eV; always guessing the measured median gives 15%), and it binds too strongly in 21. That misses our mark of 10%.", "A harder search from other starts, begun on another potential, was made for 19 random cases of this sort (4 slower ones, on the less symmetric faces above all, had not ended, and may do worse). It changed 1 of 18 barriers by over 0.03 eV (+0.12 eV), and 3 more had a value in only one of the searches. Rearranged structures are only met by chance, and it met one over 0.1 eV below the usual search's lowest in 4 of those cases. In one its lowest site was 0.1 eV (3%) lower.", "Thicker or wider slabs of this sort weren't tried with an adatom."], "meanings": "An adsorption energy is from the clean slab and the free atom, and is negative where the atom binds. A barrier for hopping is the highest saddle on the lowest route that was found from the adatom's lowest site to a copy of it, less that site's energy. A structure counts as rearranged, and not as a site, if an atom of the slab has left its place, or if the adatom lies over 2 Å below where it would touch the slab from above (by covalent radii). The capping Cl isn't counted in that height, so a site may lie between the caps or under them. At a site no such Cl has come off the slab.", "doubts": ["Some of these results are doubtful; see the notes after them."], "energies_eV": {"barrier for hopping, in the easiest direction": {"r²SCAN+rVV10": 0.857, "rev-vdW-DF2": 0.934, "PBEsol": 1.306, "HSE06": 0.727}, "adsorption energy": {"r²SCAN+rVV10": -3.847, "rev-vdW-DF2": -3.943, "PBEsol": -5.164, "HSE06+D3(BJ)": -3.446}}, "agreement_between_methods": ["The barrier for hopping spans 0.579 eV among these 4 methods, or 61% of their mean size.", "The adsorption energy spans 1.718 eV among these 4 methods, or 42% of their mean size.", "They agree on the sign of each energy that more than one of them gives."], "rates_per_second": {"about": "At 25, 100, 250 and 400 °C, for crossing one copy of that saddle from the site that its barrier counts from, by transition-state theory with no tunnelling or recrossing. Every method takes r²SCAN+rVV10's prefactors, which treat the adatom alone, on a held slab, as a quantum harmonic oscillator. The prefactors haven't been checked against measurements, and an error of 0.1 eV in a barrier changes a rate 49-fold at 25 °C and 5.6-fold at 400 °C.", "hopping, in the easiest direction": {"prefactor": "4.2e12, 4.2e12, 4.2e12, 4.2e12 (from vibrations of 4.2, 4.3 and 5.4 THz at the site, and 4.5 and 5.2 THz across the saddle)", "r²SCAN+rVV10": "1.4e-2, 1.1e1, 2.3e4, 1.6e6", "rev-vdW-DF2": "6.9e-4, 1.0e0, 4.2e3, 4.3e5", "PBEsol": "3.6e-10, 9.7e-6, 1.1e0, 7.0e2", "HSE06": "2.2e0, 6.4e2, 4.2e5, 1.5e7", "fastest_over_slowest": "6.1e9, 6.6e7, 3.8e5, 2.2e4"}}, "routes_in_r²SCAN+rVV10": {"barrier for hopping, in the easiest direction": "Routes of this height span the whole plane. On the corrected potential one of them has 1 move, of 3.8 Å, and advances by (1.9, -3.3) Å."}, "sites_and_saddles_in_r²SCAN+rVV10": {"lowest site": {"nearest_neighbours_A": "2 Si at 2.40, 1 Si at 2.41, 3 Cl at 2.54, 2 Si at 2.66, 1 Si at 2.67", "height_over_the_clean_slab's_outermost_atom_A": -1.43, "most_displaced_atom_of_the_slab": "Si, by 0.15 Å", "adatom's_Bader_charge_e": -0.07, "adatom's_Hirshfeld_moment_muB": 0.2, "cell's_moment_muB": 1.0, "atoms_around_the_adatom_A": "Re 0.00 0.00 0.00; Si 0.00 -2.28 -0.76; Si 1.97 1.14 -0.76; Si -1.97 1.14 -0.78; Cl 0.00 -2.10 1.43; Cl -1.83 1.06 1.42; Cl 1.83 1.05 1.42; Si 1.93 -1.11 -1.45; Si -1.93 -1.11 -1.46; Si 0.00 2.23 -1.46"}, "saddle of the hop": {"energy_over_the_lowest_site_eV": 0.857, "nearest_neighbours_A": "1 Cl at 2.25, 1 Si at 2.36, 1 Si at 2.43, 1 Si at 2.61", "height_over_the_clean_slab's_outermost_atom_A": -0.94, "most_displaced_atom_of_the_slab": "Cl, by 1.34 Å, with its neighbours 1 Re at 2.25 Å", "adatom's_Hirshfeld_moment_muB": 1.96, "cell's_moment_muB": 3.0, "highest_filled_and_lowest_empty_level_at_the_sampled_k_points_from_the_vacuum_eV": {"r²SCAN+rVV10": [-5.6, -5.2], "HSE06+D3(BJ)": [-6.01, -5.0]}, "adatom's_rough_share_of_the_motion_along_the_path": 0.65, "atoms_around_the_adatom_A": "Re 0.00 0.00 0.00; Cl 0.85 0.44 2.04; Si 1.74 0.74 -1.41; Si -2.23 0.53 -0.81; Si -0.24 1.73 -1.94; Cl -0.40 -2.52 0.90; Si -0.32 -2.65 -1.23; Si 1.63 -1.53 -1.94; Cl -2.95 0.49 1.18; Si -2.29 -1.59 -1.89; Cl -0.35 3.86 0.93; Si -0.31 3.93 -1.13"}}, "in_the_other_searches": {"PBEsol": {"lowest site": {"nearest_neighbours_A": "1 Si at 2.40, 2 Si at 2.41, 3 Cl at 2.51, 1 Si at 2.65, 2 Si at 2.66", "size_of_the_adatom's_moment_muB": 0.14}, "saddle of the easiest hop": {"nearest_neighbours_A": "1 Cl at 2.24, 1 Si at 2.33, 1 Si at 2.39, 1 Si at 2.40, 1 Cl at 2.58, 1 Cl at 2.66", "size_of_the_adatom's_moment_muB": 0.66}}}, "clean_surface": {"band_edges_on_a_Γ_centred_3x3_mesh_from_the_vacuum_eV": {"r²SCAN+rVV10": [-5.93, -4.74], "HSE06+D3(BJ)": [-6.26, -4.64]}, "the_same_at_the_k_points_of_the_adatom's_runs,_which_can_miss_the_edges": {"r²SCAN+rVV10": [-5.93, -4.74], "HSE06+D3(BJ)": [-6.26, -4.64]}}, "free_atom": {"moment_muB": {"r²SCAN+rVV10": 5.0, "rev-vdW-DF2": 5.0, "PBEsol": 5.0, "HSE06+D3(BJ)": 5.0}}, "notes_on_the_results": {"doubts": ["At the saddle of the hop one Si–Cl bond has gone from 2.06 to 3.57 Å, with that Cl 2.25 Å from the adatom. So that barrier is of a move that breaks or stretches such a bond, and only the corrected potential says that it's remade afterwards.", "For the saddle of the hop, the program warned in HSE06+D3(BJ) that D3's coefficients switch near this geometry, which affects the adsorption energy.", "For the lowest site, the program warned in HSE06+D3(BJ) that the gap may close between the k-points.", "In r²SCAN+rVV10, rev-vdW-DF2 and HSE06+D3(BJ) the spin differs between a site and its saddle. The barrier assumes that it changes freely, and a crossing of the two states elsewhere on the path could lie higher."]}, "run_times": ["r²SCAN+rVV10 relaxation of a clean slab (72 atoms): 63 s on 16 vCPUs (AMD EPYC).", "search for sites and paths on the learned potential PET-MAD-S v1.6.0 (73 atoms): 273 s on 8 vCPUs (Intel Xeon).", "r²SCAN+rVV10 single points that steer the search in the DFT code, 10 runs (73 atoms): 11 to 46 s each on one H100.", "search for sites and paths on the learned potential PET-OMat-S v1.0.0, corrected to the DFT points so far, 7 runs (73 atoms): 212 to 827 s each on 8 vCPUs (AMD EPYC, Intel Xeon).", "r²SCAN+rVV10 points that settle a minimum, and its search for lower states, in the DFT code, 2 runs (73 atoms): 31 to 44 s each on one H100.", "r²SCAN+rVV10 points that settle a saddle, and its search for lower states, in the DFT code (73 atoms): 67 s on one H100.", "search for sites between the caps, on the learned potential PET-MAD-S v1.6.0 (73 atoms): 71 s on 16 vCPUs (AMD EPYC).", "search for sites between the caps, on the learned potential PET-OMat-S v1.0.0 (73 atoms): 36 s on 16 vCPUs (AMD EPYC).", "r²SCAN+rVV10 single point of a clean slab, with the search for lower states, in the DFT code (72 atoms): 93 s on 16 vCPUs (AMD EPYC).", "r²SCAN+rVV10 states of a free atom in the DFT code (1 atoms): 32 s on 8 vCPUs (AMD EPYC).", "r²SCAN+rVV10 single point of a clean slab, for its band edges, in the DFT code (72 atoms): 9 s on one H200.", "r²SCAN+rVV10 single points for the adatom's vibrations in the DFT code, 2 runs (73 atoms): 24 to 33 s each on one H100.", "rev-vdW-DF2 relaxation of a clean slab, 2 runs (72 atoms): 29 to 135 s each on 16 vCPUs (AMD EPYC).", "rev-vdW-DF2 single point of a clean slab, with the search for lower states, in the DFT code (72 atoms): 70 s on 16 vCPUs (AMD EPYC).", "rev-vdW-DF2 states of a free atom in the DFT code (1 atoms): 25 s on 8 vCPUs (AMD EPYC).", "rev-vdW-DF2 points that settle a minimum, and its search for lower states, in the DFT code (73 atoms): 21 s on one H100.", "rev-vdW-DF2 points that settle a saddle, and its search for lower states, in the DFT code (73 atoms): 97 s on one H100.", "PBEsol relaxation of a clean slab, 2 runs (72 atoms): 15 to 85 s each on 16 vCPUs (AMD EPYC).", "PBEsol single point of a clean slab, with the search for lower states, in the DFT code (72 atoms): 77 s on 16 vCPUs (AMD EPYC).", "PBEsol states of a free atom in the DFT code (1 atoms): 14 s on 8 vCPUs (AMD EPYC).", "PBEsol points that settle a minimum, and its search for lower states, in the DFT code (73 atoms): 23 s on one H100.", "PBEsol points that settle a saddle, and its search for lower states, in the DFT code, 2 runs (73 atoms): 49 to 54 s each on one H100.", "PBEsol single points that steer the search in the DFT code, 4 runs (73 atoms): 13 to 26 s each on one H100.", "HSE06+D3(BJ) single point of a clean slab, with the search for lower states, in the DFT code (72 atoms): 25 s on one H200.", "HSE06+D3(BJ) states of a free atom in the DFT code (1 atoms): 29 s on 8 vCPUs (AMD EPYC).", "HSE06+D3(BJ) single point of a clean slab, for its band edges, in the DFT code (72 atoms): 11 s on one H200.", "HSE06+D3(BJ) single points, with the search for lower states, in the DFT code (73 atoms): 52 s on one H100."]}